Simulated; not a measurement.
{"formula": "NaPN2", "space_group": "I-42d", "property": "quasiparticle band gap", "method": {"name": "G₀W₀ from r²SCAN, without phonons or spin–orbit coupling", "program": "dft", "known_error": "In our tests on 11 crystals to which it gave over 7 eV, G₀W₀ from r²SCAN missed the measured band gap by 0.45 eV on average and by up to 0.9, and was too wide in all five oxides and too narrow in three of four fluorides."}, "notes": ["Excitons absorb light below this gap: by some tens of meV in a covalent semiconductor, by up to several tenths of an eV in an oxide, and by 1 to 4 eV where molecular ions or separate groups, such as NO₂⁻ or VO₄³⁻, hold them.", "The DFT code gives the quasiparticle levels, and our own scripts extrapolate them in plane waves and k-points and interpolate them onto a denser mesh of k-points.", "Coordinates of k are in the reciprocal axes of the conventional cell.", "The remaining notes are on the crystal's structure and ground state.", "The measured crystal that matches it was made under high pressure, and may be only metastable at normal pressure."], "values": {"band_gap_eV": 7.1, "gap_type": "indirect", "valence_top_at": "near k = (0.37, 0.37, 0)", "conduction_bottom_at": "Γ", "least_direct_gap_eV": 7.27, "least_direct_gap_at": "Γ", "numerical_error_eV": 0.07, "quasiparticle_weight_at_valence_top": 0.8, "quasiparticle_weight_at_conduction_bottom": 0.84, "gap_between_the_same_states_in_r²SCAN_eV": 5.3, "gap_between_the_same_states_with_bare_exchange_eV": 13.8}, "structure": {"cell": {"a": 4.959, "c": 6.983}, "sites": [["Na", "4a", 0, 0, 0], ["P", "4b", 0, 0, 0.5], ["N", "8d", 0.3741, 0.25, 0.125]], "relaxed_in": "r²SCAN", "starting_structure": "a measured one from the Crystallography Open Database"}, "ground_state": {"method": "r²SCAN", "program": "dft", "energy_above_hull_meV_per_atom": 0, "band_gap_eV": 5.3, "magnetic_order": "none"}, "notes_on_the_results": {"notes": ["On 64 k-points, with the screening and the empty bands cut off at 100 eV, G₀W₀'s gap is an unconverged 6.67 eV. Extrapolating the mesh, from 27 and 64 points, changes that by −0.01 eV. Extrapolating the basis, by runs with harder PAW files and cutoffs of up to 400 eV on a coarser mesh, and by a remainder that is fitted to higher cutoffs in small cells, changes it by +0.44 eV. An edge lies between the mesh's points, where the correction is interpolated. The numerical error is about ±0.07 eV, mostly from the basis."]}, "run_times": {"this_property": ["G₀W₀@r²SCAN quasiparticle energies with their ground state, 6 runs (8 atoms): from 7 s (3×3×3 k-mesh, 219 bands, 100 eV screening cutoff) to 65 s (2×2×2 k-mesh, 1,584 bands, 400 eV screening cutoff) on 4 vCPUs (Intel Xeon), summing to 2.1 min.", "r²SCAN single point with band energies (8 atoms, 5×5×5 k-mesh, bands at 13 k-points): 7 s on 4 vCPUs (Intel Xeon).", "Together these used 9.0 vCPU-minutes."]}}